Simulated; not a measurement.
{"formula": "Sr(PF6)F", "space_group": "P-1", "property": "relaxed structure and formation energy", "method": {"name": "r²SCAN", "program": "dft", "known_error": "On oxides and halides in our tests, it missed measured formation enthalpies by 0.07 eV per atom and volumes by 1% on average. Its competing phases and elements may have used any of our builds. Put on one zero, their energies agreed within 0.13 meV per atom in nine of ten, but about one magnetic run in fifty ended in another state."}, "notes": ["The hull is built from a list of measured and predicted phases of these elements, in the same method. Most of those were relaxed by a learned potential and then loosely by DFT, which in a few left the potential's cell as it was.", "A label such as F1 counts that element's sites, in the structure's order.", "The formation energy is relative to fcc Sr (ferromagnetic in r²SCAN, unlike the real metal; the moments lower that metal by about 8 meV per Sr atom), black P (measured enthalpies usually start from red P or else from white P, which lies higher) and F₂ molecules.", "Our list of phases has no other structure of this formula, so none was compared.", "The gap of a halide in r²SCAN is typically 25 to 35% too narrow, by our tests."], "caution": "Some of these results are doubtful; see the notes after them.", "values": {"formation_energy_eV_per_atom": -3.327, "energy_above_hull_meV_per_atom": 0, "cohesive_energy_eV_per_atom": 4.59, "band_gap_eV": 7.8, "gap_is_direct": true, "least_direct_gap_eV": 7.8, "density_g_per_cm3": 3.56, "volume_Å3_per_atom": 13.04, "magnetic_order": "none", "dimensions_of_bonding": 3, "is_polar": false, "nearest_neighbours_Å": {"P–F": 1.59, "Sr–F": 2.41}, "neighbours": {"Sr": "8 F at 2.41 to 2.75 Å [1 more F at 3.22 Å]", "P": "6 F (1 at 1.59, 1 at 1.61 and 4 at 1.62 Å)", "F1, F2, F5, F6 and F7": "1 P at 1.61 to 1.62 Å and 1 Sr at 2.58 to 2.75 Å", "F3": "1 P at 1.59 Å", "F4": "3 Sr (1 at 2.41 and 2 at 2.42 Å)"}, "shortest_distances_of_other_pairs_Å": {"Sr–Sr": 3.86}, "lowest_mixture_of_other_formulas": [{"formula": "Sr(PF6)2", "space_group": "P-4m2", "share_of_atoms": 0.833, "formation_energy_eV_per_atom": -3.116, "structure_is_by_analogy": true}, {"formula": "SrF2", "space_group": "Fm-3m", "share_of_atoms": 0.167, "formation_energy_eV_per_atom": -4.24, "structure_is_from": "the Materials Project"}], "energy_above_that_mixture_meV_per_atom": -24}, "structure": {"cell": {"a": 4.607, "b": 7.026, "c": 7.57, "alpha": 104.43, "beta": 85.76, "gamma": 98.12}, "sites": [["Sr", "2i", 0.2377, 0.3163, 0.3312], ["P", "2i", 0.3371, 0.1857, 0.8135], ["F", "2i", 0.1187, -0.0138, 0.8257], ["F", "2i", 0.2, 0.1795, 0.6202], ["F", "2i", 0.0979, 0.319, 0.9214], ["F", "2i", 0.2556, 0.6031, 0.5882], ["F", "2i", 0.441, 0.619, 0.2031], ["F", "2i", 0.5268, 0.8084, 0.9934], ["F", "2i", 0.4216, -0.0483, 0.2928]], "relaxed_in": "r²SCAN", "before_relaxation": {"source": "a guess, made by putting other elements into another crystal's structure, and relaxing or resizing it with learned potentials", "space_group": "P-1", "cell": {"a": 4.576, "b": 7.011, "c": 7.257, "alpha": 105.79, "beta": 98.08, "gamma": 91.41}, "sites": [["Sr", "2i", 0.2007, 0.3348, 0.2984], ["P", "2i", 0.3421, 0.1871, 0.7959], ["F", "2i", 0.0957, 0.0387, 0.8374], ["F", "2i", 0.1481, 0.1785, 0.5905], ["F", "2i", 0.1669, 0.3749, 0.9022], ["F", "2i", 0.2708, 0.5982, 0.5972], ["F", "2i", 0.4124, 0.6652, 0.2419], ["F", "2i", 0.4672, 0.7979, 0.9923], ["F", "2i", 0.4849, 0.0016, 0.3023]]}}, "notes_on_the_results": {"notes": ["DFT reaches this structure both by itself and after a learned potential has taken the relaxation's first steps. No distortion of lower symmetry was looked for, except any that an order of spins or orbitals brings, so the crystal may be unstable against one.", "The crystal's relaxation moved far from the starting structure.", "Through its 8 F, Sr shares edges with 2 Sr, and corners with 2 Sr and 5 P. Through its 6 F, P shares corners with 5 Sr.", "No moments survive from a start with parallel spins.", "The band gap is direct, at Γ. The valence bands are as high at the zone-boundary point k = (0, 0, 0.5), to within 0.01 eV. Here k is in the reciprocal axes of the conventional cell."]}, "run_times": {"relaxation_and_ground_state": ["The learned potential PET-MAD, first guess at the structure, which DFT may not use (18 atoms): 17 s on 4 vCPUs (AMD EPYC).", "r²SCAN single point, 3 runs (18 atoms): from 5 s (45 k-points, spin-polarised) to 9 s (180 k-points) on 16 vCPUs (AMD EPYC), summing to 21 s.", "r²SCAN relaxation, 3 runs (18 atoms): from 5 s (36 k-points, 2 steps) to 8 s (36 k-points, 8 steps) on 16 vCPUs (AMD EPYC), summing to 21 s.", "r²SCAN single point with band energies (18 atoms, 45 k-points, bands at 153 k-points): 10 s on 16 vCPUs (AMD EPYC).", "r²SCAN single point with band energies (18 atoms, 45 k-points, bands at 14 k-points): 15 s on 4 vCPUs (AMD EPYC).", "Together these used 16 vCPU-minutes."]}}